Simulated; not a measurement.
{"formula": "IrPt", "space_group": "P4/nmm", "property": "relaxed structure and formation energy", "method": {"name": "r²SCAN", "program": "dft", "known_error": "On alloys and other crystals with few anions or none in our tests, it missed measured formation enthalpies by 0.05 eV per atom and volumes by 1.5% on average. Its competing phases and elements may have used any of our builds. Put on one zero, their energies agreed within 0.13 meV per atom in nine of ten, but about one magnetic run in fifty ended in another state."}, "notes": ["A learned potential took the relaxation's first steps, and DFT finished it. No distortion of lower symmetry was looked for, except any that an order of spins or orbitals brings, so the crystal may be unstable against one.", "The values with spin–orbit coupling rest on a further run, with no atom moved. All the others leave it out.", "The hull is built from a list of measured and predicted phases of these elements, in the same method. Most of those were relaxed by a learned potential and then loosely by DFT, which in a few left the potential's cell as it was.", "In our tests the cohesive energies of 22 transition metals missed by 0.4 eV per atom on average, and a compound carries its elements' errors in proportion.", "The states at the Fermi level are averaged over about 0.1 eV.", "The formation energy is relative to fcc Ir and fcc Pt."], "values": {"formation_energy_eV_per_atom": 0.015, "energy_above_hull_meV_per_atom": 15, "cohesive_energy_eV_per_atom": 6.39, "band_gap_eV": 0.0, "states_at_fermi_level_per_eV_per_atom": 0.95, "unenhanced_sommerfeld_coefficient_mJ_per_K2_per_mol_of_atoms": 2.24, "density_g_per_cm3": 21.78, "volume_Å3_per_atom": 14.77, "magnetic_order": "none", "formation_energy_with_spin_orbit_eV_per_atom": 0.021, "band_gap_with_spin_orbit_eV": 0.0, "states_at_fermi_level_with_spin_orbit_per_eV_per_atom": 0.97, "dimensions_of_bonding": 3, "is_polar": false, "nearest_neighbours_Å": {"Ir–Ir": 2.65, "Pt–Pt": 2.74}, "neighbours": {"Ir": "8 Ir (4 at 2.65 and 4 at 2.74 Å) and 4 Pt at 2.77 Å [cuboctahedron]", "Pt": "8 Pt (4 at 2.74 and 4 at 2.85 Å) and 4 Ir at 2.77 Å [cuboctahedron]"}, "lowest_mixture_of_other_formulas": [{"formula": "Ir", "share_of_atoms": 0.5}, {"formula": "Pt", "share_of_atoms": 0.5}], "energy_above_that_mixture_meV_per_atom": 15}, "structure": {"origin_choice": 2, "cell": {"a": 2.744, "c": 7.844}, "sites": [["Ir", "2c", 0.25, 0.25, 0.1151], ["Pt", "2c", 0.25, 0.25, 0.6329]], "relaxed_in": "r²SCAN", "before_relaxation": {"source": "a calculated one from the Alexandria database", "space_group": "P4/nmm", "origin_choice": 2, "cell": {"a": 2.762, "c": 7.929}, "sites": [["Ir", "2c", 0.25, 0.25, 0.1154], ["Pt", "2c", 0.25, 0.25, 0.6331]]}}, "notes_on_the_results": {"notes": ["Another structure of this formula, one from Alexandria in space group R-3m, lies 11 meV per atom above the crystal.", "No lower state came from starting with parallel or opposed spins."]}, "run_times": {"relaxation_and_ground_state": ["The learned potential PET-MAD, first guess at the structure, which DFT may not use (4 atoms): 15 s on 4 vCPUs (Intel Xeon).", "r²SCAN single point, 18 runs: from 5 s (4 atoms, 128 k-points, spin-polarised) to 23 s (8 atoms, 300 k-points, spin-polarised, light settings) on 4 vCPUs (AMD EPYC), summing to 2.9 min.", "r²SCAN relaxation (4 atoms, 600 k-points, 5 steps): 9 s on 4 vCPUs (AMD EPYC).", "r²SCAN relaxation (4 atoms, 3,468 k-points, 5 steps): 9 s on 16 vCPUs (AMD EPYC).", "r²SCAN single point with band energies (4 atoms, 726 k-points, bands at 333 k-points): 12 s on 4 vCPUs (AMD EPYC).", "r²SCAN single point with density of states (4 atoms, 2,250 k-points): 14 s on 4 vCPUs (AMD EPYC).", "r²SCAN+SOC single point with density of states (4 atoms, 2,250 k-points): 12 s on 16 vCPUs (AMD EPYC).", "Together these used 20 vCPU-minutes."]}}